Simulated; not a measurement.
{"formula": "CaNiAs2", "space_group": "Cmcm", "property": "relaxed structure and formation energy", "method": {"name": "r²SCAN", "program": "dft", "known_error": "On compounds other than oxides and halides in our tests, it missed measured formation enthalpies by 0.06 eV per atom and volumes by 1.6% on average. Its competing phases and elements may have used any of our builds. Put on one zero, their energies agreed within 0.13 meV per atom in nine of ten, but about one magnetic run in fifty ended in another state."}, "notes": ["A learned potential took the relaxation's first steps, and DFT finished it. No distortion of lower symmetry was looked for, except any that an order of spins or orbitals brings, so the crystal may be unstable against one.", "The hull is built from a list of measured and predicted phases of these elements, in the same method. Most of those were relaxed by a learned potential and then loosely by DFT, which in a few left the potential's cell as it was.", "In our tests the cohesive energies of 22 transition metals missed by 0.4 eV per atom on average, and a compound carries its elements' errors in proportion.", "The states at the Fermi level are averaged over about 0.1 eV.", "A label such as As1 counts that element's sites, in the structure's order.", "The formation energy is relative to fcc Ca, ferromagnetic fcc Ni and black As (not its usual form).", "Our list of phases has no other structure of this formula, so none was compared."], "values": {"formation_energy_eV_per_atom": -0.763, "energy_above_hull_meV_per_atom": 38, "cohesive_energy_eV_per_atom": 3.88, "band_gap_eV": 0.0, "states_at_fermi_level_per_eV_per_atom": 0.36, "unenhanced_sommerfeld_coefficient_mJ_per_K2_per_mol_of_atoms": 0.84, "density_g_per_cm3": 5.52, "volume_Å3_per_atom": 18.69, "magnetic_order": "none", "dimensions_of_bonding": 3, "is_polar": false, "nearest_neighbours_Å": {"Ni–As": 2.31, "Ca–As": 3.07}, "neighbours": {"Ca": "10 As (2 at 3.07, 2 at 3.13 and 6 at 3.24 Å)", "Ni": "5 As (1 at 2.31, 2 at 2.38 and 2 at 2.43 Å) [distorted NiAs₅ square pyramid]", "As1": "1 Ni at 2.31 Å, 2 As at 2.56 Å and 6 Ca (2 at 3.13 and 4 at 3.24 Å)", "As2": "4 Ni (2 at 2.38 and 2 at 2.43 Å) and 4 Ca (2 at 3.07 and 2 at 3.24 Å)"}, "shortest_distances_of_other_pairs_Å": {"Ca–Ni": 3.32, "Ni–Ni": 3.7}, "lowest_mixture_of_other_formulas": [{"formula": "CaNi2As2", "space_group": "I4/mmm", "share_of_atoms": 0.417, "formation_energy_eV_per_atom": -0.726, "structure_is_from": "the Materials Project"}, {"formula": "CaAs", "space_group": "P-62m", "share_of_atoms": 0.333, "formation_energy_eV_per_atom": -1.288, "structure_is_from": "the Materials Project"}, {"formula": "NiAs2", "space_group": "Pnnm", "share_of_atoms": 0.25, "formation_energy_eV_per_atom": -0.28, "structure_is_from": "the Materials Project"}], "energy_above_that_mixture_meV_per_atom": 38}, "structure": {"cell": {"a": 4.216, "b": 15.93, "c": 4.452}, "sites": [["Ca", "4c", 0, 0.1057, 0.25], ["Ni", "4c", 0, 0.3148, 0.25], ["As", "4c", 0, 0.4601, 0.25], ["As", "4c", 0, 0.7461, 0.25]], "relaxed_in": "r²SCAN", "before_relaxation": {"source": "a calculated one from the Alexandria database", "space_group": "Cmcm", "cell": {"a": 4.235, "b": 16.166, "c": 4.476}, "sites": [["Ca", "4c", 0, 0.106, 0.25], ["Ni", "4c", 0, 0.3163, 0.25], ["As", "4c", 0, 0.4603, 0.25], ["As", "4c", 0, 0.7465, 0.25]]}}, "notes_on_the_results": {"notes": ["Through its 10 As, Ca shares faces with 6 Ca and 5 Ni, edges with 8 Ca, and corners with 4 Ca and 6 Ni. Through its 5 As, Ni shares faces with 5 Ca, edges with 4 Ni, and corners with 6 Ca and 4 Ni (Ni–As–Ni 125 to 133°).", "The relaxed crystal is itself among the listed phases, one from Alexandria.", "No lower state came from starting with parallel or opposed spins."]}, "run_times": {"relaxation_and_ground_state": ["The learned potential PET-OMat, first guess at the structure, which DFT may not use (8 atoms): 8 s on 4 vCPUs (Intel Xeon).", "r²SCAN single point, 9 runs (8 atoms): from 11 s (216 k-points, light settings) to 26 s (216 k-points, spin-polarised, light settings) on 4 vCPUs (AMD EPYC), summing to 2.5 min.", "r²SCAN single point, 4 runs (16 atoms, spin-polarised, light settings): from 12 s (120 k-points) to 17 s (144 k-points) on 16 vCPUs (AMD EPYC), summing to 58 s.", "r²SCAN relaxation (8 atoms, 280 k-points, 5 steps): 8 s on 16 vCPUs (AMD EPYC).", "r²SCAN single point with band energies (8 atoms, 320 k-points, bands at 301 k-points): 10 s on 16 vCPUs (AMD EPYC).", "Together these used 31 vCPU-minutes."]}}